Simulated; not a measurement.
{"formula": "Cs2KLuI6", "space_group": "Fm-3m", "property": "spin–orbit splittings at the band edges", "method": {"name": "r²SCAN with spin–orbit coupling", "program": "dft", "known_error": "In our tests on 11 semiconductors with no atom heavier than tellurium, r²SCAN's split-off energies were typically 5% under the measured ones (in Carrier and Wei, arXiv:cond-mat/0403409), while its gaps are usually too narrow, and its spin splittings have had only one test against measurement (Sakano et al., arXiv:1205.3005)."}, "notes": ["The bands, and so the gap, were made self-consistent with spin–orbit coupling, with no atom moved.", "The crystal has an inversion, which with time reversal keeps every level twofold, so no band's spins are split.", "The remaining notes are on the crystal's structure and ground state.", "The gap of a halide in r²SCAN+rVV10 is typically 25 to 35% too narrow, by our tests.", "With spin–orbit coupling a gap in r²SCAN+rVV10 is usually too narrow, so it needn't be nearer the real one than the gap without."], "values": {"r²SCAN_gap_without_the_coupling_eV": 3.95, "r²SCAN_gap_with_the_coupling_eV": 3.7, "valence_top_at": "Γ", "conduction_bottom_at": "Γ", "valence_spin_splitting_meV": 0, "valence_spin_splitting_coefficient_α_eV_Å": 0, "conduction_spin_splitting_meV": 0, "conduction_spin_splitting_coefficient_α_eV_Å": 0}, "structure": {"cell": {"a": 12.41}, "sites": [["Cs", "8c", 0.25, 0.25, 0.25], ["K", "4a", 0, 0, 0], ["Lu", "4b", 0.5, 0.5, 0.5], ["I", "24e", 0.263, 0, 0]], "relaxed_in": "r²SCAN+rVV10", "starting_structure": "a guess, made by putting other elements into another crystal's structure, and relaxing or resizing it with learned potentials"}, "ground_state": {"method": "r²SCAN+rVV10", "program": "dft", "energy_above_hull_meV_per_atom": 39, "magnetic_order": "none"}, "notes_on_the_results": {"notes": ["Without the coupling, the valence edge at Γ is a threefold level. With it, the second pair of levels there lies under 1 meV lower than the first, and the third 114 meV lower. The closest fit to one threefold level has a split-off energy of 114 meV. That doesn't count as a value, since without the coupling another level lies only 250 meV beyond it, and may be among those pairs.", "Without the coupling, the conduction edge at Γ is a threefold level. With it, the second pair of levels there lies under 1 meV higher than the first, and the third 156 meV higher. The closest fit to one threefold level has a split-off energy of 156 meV, with the reverse of the coupling's sign in p orbitals. That doesn't count as a value, since without the coupling another level lies 492 meV higher, and the coupling here may be strong enough to mingle the two."]}, "run_times": {"this_property": ["r²SCAN single point, 2 runs (10 atoms): 7 s (3×3×3 k-mesh) and 8 s (5×5×5 k-mesh) on 4 vCPUs (Intel Xeon).", "r²SCAN single point with band energies, 2 runs (10 atoms, 3×3×3 k-mesh): 10 s (bands at 2 k-points) and 13 s (bands at 22 k-points) on 4 vCPUs (Intel Xeon).", "r²SCAN+SOC single point with band energies (10 atoms, 3×3×3 k-mesh, with a search for the band edges over many further k-points): 14 s on 16 vCPUs (Intel Xeon).", "Together these used 6.3 vCPU-minutes."]}}